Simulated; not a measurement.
{"formula": "GeV4S8", "space_group": "F-43m", "property": "altermagnetism and spin splitting", "method": {"name": "r²SCAN", "program": "dft", "known_error": "Its classing of a given order agreed with a second analysis for all 137 antiferromagnets in our tests, so it is as sure as the calculated order and structure."}, "notes": ["These values belong to the calculated collinear order, which may well not be the real one, and another order would have others.", "The remaining notes are on the crystal's structure and ground state.", "r²SCAN can choose the wrong magnetic order, or give one to a crystal that really has none."], "caution": "The crystal's structure or ground state is in some doubt; see the notes after the results.", "values": {"is_altermagnet": false, "largest_spin_moment_within_a_sphere_μB": 1.38, "best_other_order_less_best_altermagnet_meV_per_magnetic_atom": -9.8}, "measured": ["Measured: ordered moment 0.5 μB (for V, neutron diffraction)."], "structure": {"cell": {"a": 9.794}, "sites": [["Ge", "4a", 0, 0, 0], ["V", "16e", 0.3925, 0.3925, 0.3925], ["S", "16e", 0.134, 0.134, 0.134], ["S", "16e", 0.6261, 0.6261, 0.6261]], "relaxed_in": "r²SCAN", "starting_structure": "a calculated one from the Materials Project"}, "ground_state": {"method": "r²SCAN", "program": "dft", "energy_above_hull_meV_per_atom": 4, "magnetic_order": "antiferromagnetic", "kind_of_order_is_decided_in_this_method": false}, "notes_on_the_results": {"notes": ["In the calculated order, spins are opposed in 2/3 of the V–V pairs at 2.98 Å and in none at 3.95 Å. The real crystal's pattern can be another.", "It isn't an altermagnet, since a translation takes one spin's atoms to the other's, which makes the two spins' bands the same at every k-point. Of the orders that were searched, the best altermagnet lies 9.8 meV per V higher.", "The remaining notes are on the crystal's structure and ground state.", "The magnetic order is undecided, since the states that were compared may fill their orbitals differently.", "In its magnetic order, a distortion strains the crystal by up to 0.9% and shifts atoms by up to 0.03 Å, which is averaged out in the structure that is given.", "Calculated moments can open a gap as narrow as this crystal's in one that is really a metal, as r²SCAN's do in TaSe₂, though a real gap may also be wider."]}}